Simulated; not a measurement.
{"formula": "Rb2Sn2SbP", "space_group": "P3m1", "property": "relaxed structure and formation energy", "method": {"name": "r²SCAN+rVV10", "program": "dft"}, "notes": ["A learned potential took the relaxation's first steps, and DFT finished it. No distortion of lower symmetry was looked for, except any that an order of spins or orbitals brings, so the crystal may be unstable against one.", "The values with spin–orbit coupling rest on a further run, with no atom moved. All the others leave it out.", "The hull is built from a list of measured and predicted phases of these elements, in the same method. Most of those were relaxed by a learned potential and then loosely by DFT, which in a few left the potential's cell as it was.", "A label such as Rb1 counts that element's sites, in the structure's order.", "Our list of phases has no other structure of this formula, so none was compared.", "Its two gaps alone don't show whether spin–orbit coupling has inverted the bands.", "With spin–orbit coupling a gap in r²SCAN+rVV10 is usually too narrow, unless the bands are inverted, so it needn't be nearer the real one than the gap without."], "caution": "Some of these results are doubtful; see the notes after them.", "structure": {"cell": {"a": 4.232, "c": 13.354}, "sites": [["Rb", "1a", 0, 0, 0], ["Rb", "1b", "1/3", "2/3", 0.4761], ["Sn", "1c", "2/3", "1/3", 0.2628], ["Sn", "1c", "2/3", "1/3", 0.7849], ["Sb", "1a", 0, 0, 0.6749], ["P", "1b", "1/3", "2/3", 0.1743]], "relaxed_in": "r²SCAN+rVV10", "before_relaxation": {"source": "a calculated one from the Open Quantum Materials Database", "space_group": "P3m1", "cell": {"a": 4.299, "c": 13.55}, "sites": [["Rb", "1a", 0, 0, 0], ["Rb", "1b", "1/3", "2/3", 0.4737], ["Sn", "1c", "2/3", "1/3", 0.2606], ["Sn", "1c", "2/3", "1/3", 0.7807], ["Sb", "1a", 0, 0, 0.6708], ["P", "1b", "1/3", "2/3", 0.173]]}}, "values": {"formation_energy_eV_per_atom": -0.406, "energy_above_hull_meV_per_atom": 31, "cohesive_energy_eV_per_atom": 2.9, "band_gap_eV": 0.48, "gap_is_direct": true, "least_direct_gap_eV": 0.48, "density_g_per_cm3": 4.5, "volume_Å3_per_atom": 34.52, "magnetic_order": "none", "formation_energy_with_spin_orbit_eV_per_atom": -0.405, "band_gap_with_spin_orbit_eV": 0.26, "least_direct_gap_with_spin_orbit_eV": 0.26, "dimensions_of_bonding": 3, "is_polar": true, "nearest_neighbours_Å": {"Sn–P": 2.71, "Sn–Sb": 2.85, "Rb–P": 3.37, "Rb–Sb": 3.61}, "neighbours": {"Rb1": "3 P at 3.37 Å and 3 Sn at 3.77 Å", "Rb2": "3 Sb at 3.61 Å, 3 Sn at 3.75 Å and 6 Rb at 4.23 Å", "Sn1": "3 P at 2.71 Å and 3 Rb at 3.75 Å", "Sn2": "3 Sb at 2.85 Å and 3 Rb at 3.77 Å", "Sb": "3 Sn at 2.85 Å and 3 Rb at 3.61 Å", "P": "3 Sn at 2.71 Å and 3 Rb at 3.37 Å [PSn₃Rb₃ octahedron, angles 78 to 102°]"}, "lowest_mixture_of_other_formulas": [{"formula": "RbSnP", "space_group": "P6_3mc", "share_of_atoms": 0.5, "formation_energy_eV_per_atom": -0.444, "structure_is_by_analogy": true}, {"formula": "RbSnSb", "space_group": "P6_3mc", "share_of_atoms": 0.5, "formation_energy_eV_per_atom": -0.429, "structure_is_by_analogy": true}], "energy_above_that_mixture_meV_per_atom": 31}, "notes_on_the_results": {"notes": ["With a gap as narrow as this crystal's, r²SCAN+rVV10 can put the wrong valley lowest, as it does in Ge.", "Through its 3 P, Sn1 shares corners with 6 Sn (Sn–P–Sn 102°). That count leaves out Rb and Sb.", "The formation energy is relative to bcc Rb, grey Sn, rhombohedral Sb and black P (measured enthalpies usually start from red P or else from white P, which lies higher).", "No moments survive from a start with parallel spins.", "The band gap is direct, at Γ.", "In r²SCAN+rVV10, a gap as narrow as this crystal's is often half the real one, or less."], "on_the_method": {"known_error": "On compounds with a large volume per atom in our tests, it missed measured formation enthalpies by 0.06 eV per atom and volumes by 1.7% on average. Its competing phases and elements may have used any of our builds. Put on one zero, their energies agreed within 0.13 meV per atom in nine of ten, but about one magnetic run in fifty ended in another state."}}, "run_times": {"relaxation_and_ground_state": ["The learned potential PET-MAD, first guess at the structure, which DFT may not use (6 atoms): 10 s on 4 vCPUs (Intel Xeon).", "r²SCAN+rVV10 single point, 3 runs (6 atoms): from 11 s (225 k-points) to 18 s (54 k-points, spin-polarised) on 4 vCPUs (Intel Xeon), summing to 41 s.", "r²SCAN+rVV10 relaxation (6 atoms, 144 k-points, 7 steps): 50 s on 4 vCPUs (Intel Xeon).", "r²SCAN+rVV10 single point with band energies, 2 runs (6 atoms, 144 k-points): 8 s (bands at 4 k-points) and 24 s (bands at 95 k-points) on 4 vCPUs (Intel Xeon).", "r²SCAN+rVV10+SOC single point with band energies, 2 runs (6 atoms, 72 k-points): 9 s (bands at 7 k-points) and 12 s (with a search for the band edges over many further k-points) on 16 vCPUs (Intel Xeon).", "Together these used 14 vCPU-minutes."]}}